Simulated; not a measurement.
{"formula": "PuAsOSe2", "space_group": "Pccm", "property": "orbital make-up of the electronic states", "method": {"name": "r²SCAN, with Löwdin's projections of the states", "program": "our DFT code", "known_error": "In our tests on 61 crystals, our DFT code and VASP agreed within 0.05 eV on a centre and 1 point on a share nine times in ten, but another choice of orbitals often changes a share by 10 to 60% of itself, and typically moves a centre by 0.1 eV, or by 0.3 for an early metal's d and 0.7 for a metal's p."}, "notes": ["Our DFT code projects the states on free atoms' orbitals, made orthogonal by Löwdin's method, and our own script averages over energy, so counts and shares are approximate.", "A shell's centre is the mean energy of the middle 80% of its filled states, over all its element's atoms, and its marks are the means around their 10% and 90% points. Its count includes its share of the bonds, so a formally empty shell has one too.", "What a shell has below the lowest energy that is counted, as in the 2s bands of N, O and F, is left out, so its count can be short.", "Energies are from the Fermi level, and states are counted down to −12 eV, or −17 for As 4s. A shell may have gaps between its marks, so its centre is a mean and needn't be a level. Weight in a distant band can pull a mark far out, and the centre too.", "In reality the 5f states of Pu are much changed by spin–orbit coupling and by correlation, which are left out, so their figures are only a rough guide.", "Densities of states are of both spins, and are converged to about 5%, except beside narrow peaks and in dips. Those at the Fermi level are averaged over about 0.1 eV, so beside a steep edge they take in its tail.", "The rest of the states lies in shells that aren't named, such as most elements' outer s, or in no orbital, as between the atoms. Most metals' empty p shells aren't projected on, so their neighbours' counts and shares take in part of that weight.", "The d shell of Pu is wide enough to take in part of the neighbours' states, so its weight in the filled states and at the Fermi level can be too high.", "These states are calculated without spin–orbit coupling, which would split Se 4p.", "The remaining notes are on the crystal's structure and ground state.", "A partly filled 5f shell has several states in r²SCAN, and a calculation can end in one that is up to 0.1 eV per atom above the lowest, with another gap and another ranking of the magnetic orders. An order of the 5f electrons can distort a crystal far more here than it really does: in our tests it strained a cubic one by 3.5%.", "r²SCAN puts the filled 5f levels of plutonium too high and the empty ones too low, which can close a gap, and then makes its magnetic order unreliable.", "r²SCAN can give a metal moments that are too large, or that the real one lacks, and can choose the wrong order."], "caution": "The crystal's structure or ground state is in some doubt; see the notes after the results.", "structure": {"cell": {"a": 5.631, "b": 13.526, "c": 5.608}, "sites": [["Pu", "4q", 0.2491, 0.0917, 0], ["As", "4q", 0.2936, 0.6283, 0], ["O", "2e", 0, 0, 0.25], ["O", "2f", 0.5, 0, 0.25], ["Se", "4q", 0.2522, 0.8075, 0], ["Se", "4q", 0.2843, 0.381, 0]], "relaxed_in": "r²SCAN", "starting_structure": "a calculated one from the Alexandria database"}, "values": {"filled_shells": {"Pu 6d": {"electrons_per_atom": 1.4, "centre_eV": -4.58, "lower_mark_eV": -6.0, "upper_mark_eV": -2.0}, "Pu 5f": {"electrons_per_atom": 5.1, "centre_eV": -1.48, "lower_mark_eV": -3.4, "upper_mark_eV": -0.4}, "As 4s": {"electrons_per_atom": 1.8, "centre_eV": -10.96, "lower_mark_eV": -15.2, "upper_mark_eV": -3.9}, "As 4p": {"electrons_per_atom": 2.5, "centre_eV": -4.06, "lower_mark_eV": -6.0, "upper_mark_eV": -1.2}, "O 2p": {"electrons_per_atom": 4.7, "centre_eV": -4.78, "lower_mark_eV": -5.8, "upper_mark_eV": -3.0}, "Se 4p": {"electrons_per_atom": 4.3, "centre_eV": -3.23, "lower_mark_eV": -6.0, "upper_mark_eV": -1.5}}, "states_at_the_fermi_level_per_eV_per_atom": 0.5, "mean_states_per_eV_per_atom_in_ranges_from_the_fermi_level": {"−1.5 to 0 eV": 0.55, "−0.3 to 0 eV": 0.47, "0 to 0.3 eV": 0.61, "0 to 1.5 eV": 0.46}, "shares_at_the_fermi_level_percent": {"Pu 5f": 69, "As 4p": 13, "Se 4p": 9, "O 2p": 3, "Pu 6d": 2, "As 4s": 1, "the rest": 3}, "states_at_the_fermi_level_per_eV_per_atom_of_its_element": {"Pu 6d": 0.057, "Pu 5f": 1.74, "As 4s": 0.014, "As 4p": 0.33, "O 2p": 0.064, "Se 4p": 0.11}}, "ground_state": {"method": "r²SCAN", "program": "our DFT code", "energy_above_hull_meV_per_atom": 38, "magnetic_order": "ferromagnetic", "kind_of_order_is_decided_in_this_method": false}, "notes_on_the_results": {"notes": ["Within 1.5 eV of the Fermi level the density of states, per eV and atom and averaged over about 0.1 eV, is highest (1.05) at the lower end of that range. Within 1.5 eV of the Fermi level it is lowest (0.051) at −0.60 eV.", "The remaining notes are on the crystal's structure and ground state.", "The crystal's relaxation began in space group P4/nmm with 10 atoms in the primitive cell, and didn't keep that symmetry.", "The ground state's moments on plutonium are the spins alone, without the orbital moments that spin–orbit coupling brings. The real moments on plutonium, and their order, may be quite different, or they may vanish.", "The magnetic order is undecided, since an order that lay near or below parallel spins in rougher runs has no final run on this structure."]}, "run_times": {"this_property": ["Our DFT code, r²SCAN single point with density of states (40 atoms, 112 k-points, 588-point k-mesh for the density of states, spin-polarised): 17 min on 16 vCPUs (Intel Xeon)."]}}